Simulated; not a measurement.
{"formula": "Ag2Al2TeS3", "space_group": "C2", "property": "surface energy and band edges", "of": {"face": "(0 0 1)", "terminations": ["S, with Al at 0.51 Å beneath it as cut", "Ag, with Te at 0.69 Å beneath it as cut"]}, "method": {"name": "r²SCAN on a slab, with HSE06 for the band edges that are marked so", "program": "dft", "known_error": "In our tests on ten faces, ionisation energies were on average 0.4 eV off in HSE06 and 0.8 in r²SCAN, and up to 1.1 and 1.7 too low (MgO), and seven faces' affinities 0.3 and 0.4 eV off on average, and up to 0.9 and 1.2; the surface energy is untested."}, "notes": ["The cut breaks 8.6 Ag–S (2.56 to 2.61 Å) and 2.9 Al–Te (2.59 Å) bonds per nm², for the two new faces together.", "The slab's two sides differ, so its energy and stress are their means, and any pair of numbers is in the order of the terminations.", "The slab is bare and stoichiometric. A learned potential (PET-OMat) chose its cut and starting positions, from which r²SCAN relaxed it, with its middle held. A reconstruction may have been missed.", "The values leave out spin–orbit coupling.", "The remaining notes are on the crystal's structure and ground state.", "r²SCAN puts Cu's and Ag's filled d levels too high, so such a compound's gap is typically 0.6 to 1.1 eV too narrow, and can close."], "caution": "Some of these results are doubtful; see the notes after them.", "values": {"mean_surface_energy_J_per_m2": 0.38, "ionisation_energy_eV": [6.25, 5.81], "electron_affinity_eV": [4.17, 3.74], "ionisation_energy_hse06_eV": [6.66, 6.2], "electron_affinity_hse06_eV": [4.06, 3.59], "mean_tensile_surface_stress_averaged_over_directions_N_per_m": 0.2, "outer_atoms_move_out_from_slab_middle_A": [{"S": -0.07}, {"Ag": -0.91}]}, "structure": {"cell": {"a": 12.043, "b": 5.796, "c": 6.028, "beta": 117.45}, "sites": [["Ag", "4c", 0.1412, 0, 0.8708], ["Al", "4c", 0.1313, 0.544, 0.3967], ["Te", "2a", 0, 0.3008, 0], ["S", "2b", 0, 0.7446, 0.5], ["S", "4c", 0.2496, 0.2874, 0.6989]], "relaxed_in": "r²SCAN", "starting_structure": "a calculated one from the Open Quantum Materials Database", "slab": {"atoms": 32, "thickness_A": 21.4, "surface_cell": {"a": 5.8, "b": 6.68, "gamma": 64.3}}}, "ground_state": {"method": "r²SCAN", "program": "dft", "energy_above_hull_meV_per_atom": 49, "magnetic_order": "none"}, "notes_on_the_results": {"notes": ["Relaxing moves Ag atoms by up to 1.2 Å, so the values are of a face that has rearranged, and may no longer end as it was cut."]}, "run_times": {"this_property": ["The learned potential PET-OMat, first guess at the structure, which DFT may not use (8 atoms): 8 s on 4 vCPUs (Intel Xeon).", "The learned potential PET-OMat, screening and relaxations of candidate slabs, 3 runs (at most 128 atoms): from 53 s (1 face) to 8.1 min (15 faces) on 16 vCPUs (AMD EPYC), summing to 12 min.", "r²SCAN single point, 12 runs (12 k-points, cell with vacuum): from 11 s (24 atoms) to 18 s (32 atoms) on 16 vCPUs (AMD EPYC), summing to 3.0 min.", "r²SCAN single point, 7 runs: from 11 s (8 atoms, 60 k-points) to 22 s (24 atoms, 6 k-points, cell with vacuum) on 4 vCPUs (AMD EPYC), summing to 1.8 min.", "r²SCAN relaxation in a fixed cell, 8 runs (9 k-points, cell with vacuum): from 15 s (24 atoms, 5 steps) to 31 s (32 atoms, 5 steps) on 16 vCPUs (AMD EPYC), summing to 2.9 min.", "r²SCAN single point with band energies, 4 runs (32 atoms, 12 k-points, cell with vacuum): from 40 s (bands at 20 k-points) to 50 s (bands at 29 k-points) on 16 vCPUs (AMD EPYC), summing to 3.1 min.", "r²SCAN single point with band energies, 2 runs (8 atoms, bands at 1 k-point): 9 s (60 k-points) and 9 s (48 k-points) on 4 vCPUs (AMD EPYC).", "HSE06 single point with band energies (8 atoms, 60 k-points, bands at 3 k-points): 30 s on 16 vCPUs (AMD EPYC).", "HSE06 single point, 4 runs (24 atoms, cell with vacuum): from 27 s (4 k-points) to 36 s (6 k-points) on 16 vCPUs (AMD EPYC), summing to 2.0 min.", "Together these used 6.3 vCPU-hours.", "These runs were for 4 cuts of its faces together."]}}